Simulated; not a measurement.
{"material": "amorphous Ti₀.₆Ta₀.₄O₁.₈₉N₀.₂₁ on GaN", "family": "amorphous insulators on GaN and silicon carbide", "design": {"channel": "GaN", "host": "Ti", "guest": "Ta", "share": 0.4, "nitrogen": 0.1}, "what": "one periodic stack of amorphous Ti₀.₆Ta₀.₄O₁.₈₉N₀.₂₁ and GaN(0001), with two interfaces", "formula": "Ga120Ta14Ti21H18N128O74", "method": "Quenched from the melt with the learned potential PET-MAD, and partly relaxed in r²SCAN with the channel's inner planes held. The barriers use this stack's line-up, HSE06 edges for the channel, and dielectric-dependent PBE0 edges for the vibrating glass. The channel is two mirrored halves, whose backs are capped with hydrogen and face each other across a gap.", "check_against_measurements": {"summary": "Barriers for holes were compared with 18 photoemission values from three groups, mostly of simple oxides on GaN. A change of insulator within one group's values was 0.63 eV off, against 1.03 eV for predicting no change, but among the metal oxides alone it was hardly better than predicting no change. Barriers for electrons failed the same check (1.6 eV off, no better than no change), and oxynitrides, the interface's own dipole and the other properties are unchecked.", "properties": {"barrier for holes": {"bar": "missed, with an error in a change of 0.63 eV, where 0.5 was allowed and predicting no change gives 1.03", "least_change_taken_as_resolved": "0.65 eV"}}, "failed": {"barrier for electrons": "an error in a change of 1.63 eV, against a bar of 0.50 and 1.60 for predicting no change"}}, "known_limit": "Against 12 measured cases on GaN and SiC, ten of this method's conduction edges were within about 0.8 eV, as often high as low. MgO's was about 3 eV too low, and that of an oxide of Al and Ti 1.5 eV too high. So a change in the barrier for electrons between insulators was no better than predicting none.", "caveats": ["By our own rule, a cell is partly crystallised if its cations' strongest Bragg peak is over half a perfect crystal's. Glassy ones have 0.15 to 0.4 of it, and some lie between.", "The hybrid's gaps of these glasses can miss those of real films by about 2 eV either way. Silica's is 9.9 eV against a measured 8.9 (Afanas'ev and Stesmans, 2000), and MgO's barriers on GaN are 2.3 eV for holes and 0.1 for electrons, against a measured 1.2 and 2.8 (Supardan and colleagues, 2019)."], "against_photoemission": "This very pair wasn't compared. In the check's TiO₂ on GaN, the insulator's conduction edge over the channel's valence edge is 0.53 eV above one group's measured value, and the barrier for holes is 0.34 eV above one group's measured value. Nitrogen moves the valence edge, and this design may miss by another amount.", "quench_ps": 13.8, "partly_crystallised": false, "strongest_bragg_peak_of_the_cations": 0.263, "barriers_ev": {"electrons": 0.811, "holes": 0.386}, "r2scan_gap_at_one_k_point_ev": 2.271, "largest_force_left_ev_angstrom": 0.084, "structure_from_learned_potential": {"lattice_angstrom": [[9.567, 5.524, 0.0], [-9.567, 5.524, 0.0], [0.0, 0.0, 46.612]], "sites_fractional": [["Ga", 0.9986, 0.508, 0.6028], ["Ga", 0.1648, 0.8372, 0.6021], ["Ga", 0.9986, 0.0021, 0.6023], ["Ga", 0.1651, 0.3351, 0.6032], ["Ga", 0.3319, 0.6654, 0.6], ["Ga", 0.3309, 0.1666, 0.6002], ["Ga", 0.4983, 0.4993, 0.6016], ["Ga", 0.6656, 0.8373, 0.6007], ["Ga", 0.494, 0.9978, 0.6014], ["Ga", 0.667, 0.3352, 0.6015], ["Ga", 0.8266, 0.6656, 0.5995], ["Ga", 0.8278, 0.1694, 0.6018], ["N", 0.1662, 0.6707, 0.5884], ["N", 0.3294, 0.9989, 0.5874], ["N", 0.1631, 0.1684, 0.5883], ["N", 0.3315, 0.4972, 0.588], ["N", 0.4988, 0.8341, 0.5868], ["N", 0.4994, 0.3325, 0.5879], ["N", 0.6619, 0.6688, 0.5877], ["N", 0.8336, 0.0049, 0.5882], ["N", 0.6612, 0.1662, 0.5882], ["N", 0.8314, 0.5007, 0.5872], ["N", 0.9962, 0.8346, 0.5882], ["N", 0.9974, 0.3383, 0.59], ["Ga", 0.1664, 0.6674, 0.5463], ["Ga", 0.3329, 0.9993, 0.5459], ["Ga", 0.1659, 0.167, 0.5464], ["Ga", 0.3331, 0.4991, 0.5462], ["Ga", 0.5, 0.8336, 0.5457], ["Ga", 0.5003, 0.3332, 0.5461], ["Ga", 0.6656, 0.6669, 0.5459], ["Ga", 0.8337, 0.0007, 0.5463], ["Ga", 0.6658, 0.1664, 0.5463], ["Ga", 0.8333, 0.4997, 0.5458], ["Ga", 1.0, 0.834, 0.5462], ["Ga", 0.0, 0.3343, 0.5471], ["N", 0.0, 0.5, 0.5325], ["N", 0.1667, 0.8333, 0.5325], ["N", 0.0, 0.0, 0.5325], ["N", 0.1667, 0.3333, 0.5325], ["N", 0.3333, 0.6667, 0.5325], ["N", 0.3333, 0.1667, 0.5325], ["N", 0.5, 0.5, 0.5325], ["N", 0.6667, 0.8333, 0.5325], ["N", 0.5, 0.0, 0.5325], ["N", 0.6667, 0.3333, 0.5325], ["N", 0.8333, 0.6667, 0.5325], ["N", 0.8333, 0.1667, 0.5325], ["Ga", 0.0, 0.5, 0.4905], ["Ga", 0.1667, 0.8333, 0.4905], ["Ga", 0.0, 0.0, 0.4905], ["Ga", 0.1667, 0.3333, 0.4905], ["Ga", 0.3333, 0.6667, 0.4905], ["Ga", 0.3333, 0.1667, 0.4905], ["Ga", 0.5, 0.5, 0.4905], ["Ga", 0.6667, 0.8333, 0.4905], ["Ga", 0.5, 0.0, 0.4905], ["Ga", 0.6667, 0.3333, 0.4905], ["Ga", 0.8333, 0.6667, 0.4905], ["Ga", 0.8333, 0.1667, 0.4905], ["N", 0.1667, 0.6667, 0.4768], ["N", 0.3333, 1.0, 0.4768], ["N", 0.1667, 0.1667, 0.4768], ["N", 0.3333, 0.5, 0.4768], ["N", 0.5, 0.8333, 0.4768], ["N", 0.5, 0.3333, 0.4768], ["N", 0.6667, 0.6667, 0.4768], ["N", 0.8333, 1.0, 0.4768], ["N", 0.6667, 0.1667, 0.4768], ["N", 0.8333, 0.5, 0.4768], ["N", 0.0, 0.8333, 0.4768], ["N", 1.0, 0.3333, 0.4768], ["Ga", 0.1667, 0.6667, 0.4348], ["Ga", 0.3333, 1.0, 0.4348], ["Ga", 0.1667, 0.1667, 0.4348], ["Ga", 0.3333, 0.5, 0.4348], ["Ga", 0.5, 0.8333, 0.4348], ["Ga", 0.5, 0.3333, 0.4348], ["Ga", 0.6667, 0.6667, 0.4348], ["Ga", 0.8333, 1.0, 0.4348], ["Ga", 0.6667, 0.1667, 0.4348], ["Ga", 0.8333, 0.5, 0.4348], ["Ga", 0.0, 0.8333, 0.4348], ["Ga", 1.0, 0.3333, 0.4348], ["N", 0.0, 0.5, 0.421], ["N", 0.1667, 0.8333, 0.421], ["N", 0.0, 0.0, 0.421], ["N", 0.1667, 0.3333, 0.421], ["N", 0.3333, 0.6667, 0.421], ["N", 0.3333, 0.1667, 0.421], ["N", 0.5, 0.5, 0.421], ["N", 0.6667, 0.8333, 0.421], ["N", 0.5, 0.0, 0.421], ["N", 0.6667, 0.3333, 0.421], ["N", 0.8333, 0.6667, 0.421], ["N", 0.8333, 0.1667, 0.421], ["Ga", 0.0, 0.5, 0.3791], ["Ga", 0.1667, 0.8333, 0.3791], ["Ga", 0.0, 0.0, 0.3791], ["Ga", 0.1667, 0.3333, 0.3791], ["Ga", 0.3333, 0.6667, 0.3791], ["Ga", 0.3333, 0.1667, 0.3791], ["Ga", 0.5, 0.5, 0.3791], ["Ga", 0.6667, 0.8333, 0.3791], ["Ga", 0.5, 0.0, 0.3791], ["Ga", 0.6667, 0.3333, 0.3791], ["Ga", 0.8333, 0.6667, 0.3791], ["Ga", 0.8333, 0.1667, 0.3791], ["N", 0.1667, 0.6667, 0.3653], ["N", 0.3333, 1.0, 0.3653], ["N", 0.1667, 0.1667, 0.3653], ["N", 0.3333, 0.5, 0.3653], ["N", 0.5, 0.8333, 0.3653], ["N", 0.5, 0.3333, 0.3653], ["N", 0.6667, 0.6667, 0.3653], ["N", 0.8333, 1.0, 0.3653], ["N", 0.6667, 0.1667, 0.3653], ["N", 0.8333, 0.5, 0.3653], ["N", 0.0, 0.8333, 0.3653], ["N", 1.0, 0.3333, 0.3653], ["H", 0.3333, 1.0, 0.3434], ["H", 0.1667, 0.1667, 0.3434], ["H", 0.3333, 0.5, 0.3434], ["H", 0.5, 0.8333, 0.3434], ["H", 0.6667, 0.6667, 0.3434], ["H", 0.6667, 0.1667, 0.3434], ["H", 0.8333, 0.5, 0.3434], ["H", 0.0, 0.8333, 0.3434], ["H", 1.0, 0.3333, 0.3434], ["Ga", 0.9965, 0.497, 0.0003], ["Ga", 0.1689, 0.8366, 0.0071], ["Ga", 0.9995, 0.005, 0.9996], ["Ga", 0.169, 0.3393, 0.9986], ["Ga", 0.337, 0.6683, 0.0014], ["Ga", 0.334, 0.1721, 0.0003], ["Ga", 0.499, 0.5029, 0.0013], ["Ga", 0.6679, 0.8369, 0.0006], ["Ga", 0.5012, 0.9995, 0.9983], ["Ga", 0.6639, 0.3321, 0.0013], ["Ga", 0.8344, 0.6672, 0.9994], ["Ga", 0.8349, 0.1688, 1.0], ["N", 0.1654, 0.6665, 0.0132], ["N", 0.3359, 0.0033, 0.0142], ["N", 0.166, 0.17, 0.0129], ["N", 0.3321, 0.5014, 0.0153], ["N", 0.5015, 0.8364, 0.0146], ["N", 0.4989, 0.3369, 0.0148], ["N", 0.6705, 0.6706, 0.0132], ["N", 0.8338, 0.0021, 0.0143], ["N", 0.6669, 0.1645, 0.0139], ["N", 0.8322, 0.5011, 0.0136], ["N", 0.0009, 0.837, 0.0133], ["N", 0.0005, 0.3339, 0.0144], ["Ga", 0.1665, 0.6647, 0.0563], ["Ga", 0.3361, 0.0024, 0.0564], ["Ga", 0.1666, 0.1678, 0.0551], ["Ga", 0.3328, 0.4993, 0.0562], ["Ga", 0.5007, 0.8343, 0.0559], ["Ga", 0.4999, 0.334, 0.056], ["Ga", 0.667, 0.6672, 0.0555], ["Ga", 0.8332, 0.0007, 0.0558], ["Ga", 0.6671, 0.1658, 0.0555], ["Ga", 0.833, 0.4998, 0.0556], ["Ga", 0.9983, 0.834, 0.0562], ["Ga", 0.0003, 0.3327, 0.0556], ["N", 0.0, 0.5, 0.0694], ["N", 0.1667, 0.8333, 0.0694], ["N", 0.0, 0.0, 0.0694], ["N", 0.1667, 0.3333, 0.0694], ["N", 0.3333, 0.6667, 0.0694], ["N", 0.3333, 0.1667, 0.0694], ["N", 0.5, 0.5, 0.0694], ["N", 0.6667, 0.8333, 0.0694], ["N", 0.5, 0.0, 0.0694], ["N", 0.6667, 0.3333, 0.0694], ["N", 0.8333, 0.6667, 0.0694], ["N", 0.8333, 0.1667, 0.0694], ["Ga", 0.0, 0.5, 0.1114], ["Ga", 0.1667, 0.8333, 0.1114], ["Ga", 0.0, 0.0, 0.1114], ["Ga", 0.1667, 0.3333, 0.1114], ["Ga", 0.3333, 0.6667, 0.1114], ["Ga", 0.3333, 0.1667, 0.1114], ["Ga", 0.5, 0.5, 0.1114], ["Ga", 0.6667, 0.8333, 0.1114], ["Ga", 0.5, 0.0, 0.1114], ["Ga", 0.6667, 0.3333, 0.1114], ["Ga", 0.8333, 0.6667, 0.1114], ["Ga", 0.8333, 0.1667, 0.1114], ["N", 0.1667, 0.6667, 0.1252], ["N", 0.3333, 1.0, 0.1252], ["N", 0.1667, 0.1667, 0.1252], ["N", 0.3333, 0.5, 0.1252], ["N", 0.5, 0.8333, 0.1252], ["N", 0.5, 0.3333, 0.1252], ["N", 0.6667, 0.6667, 0.1252], ["N", 0.8333, 1.0, 0.1252], ["N", 0.6667, 0.1667, 0.1252], ["N", 0.8333, 0.5, 0.1252], ["N", 0.0, 0.8333, 0.1252], ["N", 1.0, 0.3333, 0.1252], ["Ga", 0.1667, 0.6667, 0.1672], ["Ga", 0.3333, 1.0, 0.1672], ["Ga", 0.1667, 0.1667, 0.1672], ["Ga", 0.3333, 0.5, 0.1672], ["Ga", 0.5, 0.8333, 0.1672], ["Ga", 0.5, 0.3333, 0.1672], ["Ga", 0.6667, 0.6667, 0.1672], ["Ga", 0.8333, 1.0, 0.1672], ["Ga", 0.6667, 0.1667, 0.1672], ["Ga", 0.8333, 0.5, 0.1672], ["Ga", 0.0, 0.8333, 0.1672], ["Ga", 1.0, 0.3333, 0.1672], ["N", 0.0, 0.5, 0.1809], ["N", 0.1667, 0.8333, 0.1809], ["N", 0.0, 0.0, 0.1809], ["N", 0.1667, 0.3333, 0.1809], ["N", 0.3333, 0.6667, 0.1809], ["N", 0.3333, 0.1667, 0.1809], ["N", 0.5, 0.5, 0.1809], ["N", 0.6667, 0.8333, 0.1809], ["N", 0.5, 0.0, 0.1809], ["N", 0.6667, 0.3333, 0.1809], ["N", 0.8333, 0.6667, 0.1809], ["N", 0.8333, 0.1667, 0.1809], ["Ga", 0.0, 0.5, 0.2229], ["Ga", 0.1667, 0.8333, 0.2229], ["Ga", 0.0, 0.0, 0.2229], ["Ga", 0.1667, 0.3333, 0.2229], ["Ga", 0.3333, 0.6667, 0.2229], ["Ga", 0.3333, 0.1667, 0.2229], ["Ga", 0.5, 0.5, 0.2229], ["Ga", 0.6667, 0.8333, 0.2229], ["Ga", 0.5, 0.0, 0.2229], ["Ga", 0.6667, 0.3333, 0.2229], ["Ga", 0.8333, 0.6667, 0.2229], ["Ga", 0.8333, 0.1667, 0.2229], ["N", 0.1667, 0.6667, 0.2366], ["N", 0.3333, 1.0, 0.2366], ["N", 0.1667, 0.1667, 0.2366], ["N", 0.3333, 0.5, 0.2366], ["N", 0.5, 0.8333, 0.2366], ["N", 0.5, 0.3333, 0.2366], ["N", 0.6667, 0.6667, 0.2366], ["N", 0.8333, 1.0, 0.2366], ["N", 0.6667, 0.1667, 0.2366], ["N", 0.8333, 0.5, 0.2366], ["N", 0.0, 0.8333, 0.2366], ["N", 1.0, 0.3333, 0.2366], ["H", 0.3333, 1.0, 0.2585], ["H", 0.1667, 0.1667, 0.2585], ["H", 0.3333, 0.5, 0.2585], ["H", 0.5, 0.8333, 0.2585], ["H", 0.6667, 0.6667, 0.2585], ["H", 0.6667, 0.1667, 0.2585], ["H", 0.8333, 0.5, 0.2585], ["H", 0.0, 0.8333, 0.2585], ["H", 1.0, 0.3333, 0.2585], ["O", 0.3379, 0.1581, 0.9616], ["O", 0.9818, 0.4692, 0.9615], ["O", 0.881, 0.3697, 0.6921], ["Ti", 0.168, 0.5855, 0.7759], ["Ta", 0.8821, 0.7185, 0.9215], ["Ti", 0.0094, 0.1425, 0.8715], ["O", 0.5245, 0.4834, 0.7556], ["O", 0.6, 0.2815, 0.6884], ["Ti", 0.215, 0.3519, 0.8255], ["O", 0.9642, 0.1764, 0.6833], ["O", 0.9625, 0.1647, 0.9108], ["O", 0.7779, 0.5565, 0.9011], ["Ta", 0.7924, 0.8553, 0.763], ["Ta", 0.7395, 0.3639, 0.8827], ["N", 0.1309, 0.4205, 0.8002], ["O", 0.0439, 0.8679, 0.6903], ["O", 0.3451, 0.0255, 0.6917], ["Ti", 0.0364, 0.4919, 0.7155], ["O", 0.3401, 0.6047, 0.7637], ["O", 0.9663, 0.997, 0.9606], ["O", 0.5181, 0.8758, 0.8586], ["O", 0.6771, 0.2017, 0.7408], ["O", 0.1294, 0.8496, 0.6421], ["N", 0.2121, 0.6404, 0.8541], ["Ti", 0.5071, 0.1361, 0.7147], ["O", 0.7879, 0.6054, 0.6895], ["O", 0.8645, 0.1763, 0.9597], ["Ta", 0.3504, 0.522, 0.9379], ["Ta", 0.9713, 0.6906, 0.6616], ["Ta", 0.6203, 0.9165, 0.7156], ["O", 0.6667, 0.865, 0.6406], ["O", 0.3559, 0.6682, 0.6387], ["O", 0.6444, 0.0747, 0.6926], ["O", 0.9609, 0.9881, 0.7803], ["N", 0.1776, 0.3772, 0.9588], ["O", 0.6391, 0.7358, 0.731], ["Ti", 0.8477, 0.0046, 0.9364], ["Ti", 0.0833, 0.4868, 0.8783], ["Ta", 0.9735, 0.4041, 0.8225], ["N", 0.3412, 0.4563, 0.855], ["O", 0.1161, 0.1552, 0.8301], ["O", 0.4374, 0.698, 0.9141], ["Ti", 0.418, 0.6794, 0.8531], ["O", 0.7226, 0.9726, 0.7525], ["Ta", 0.006, 0.3455, 0.9383], ["N", 0.0487, 0.3286, 0.8547], ["O", 0.0667, 0.801, 0.9084], ["O", 0.2091, 0.1829, 0.6887], ["O", 0.0288, 0.5886, 0.8058], ["O", 0.5322, 0.4719, 0.697], ["N", 0.1536, 0.6859, 0.7419], ["O", 0.9167, 0.4761, 0.8563], ["O", 0.07, 0.8574, 0.8162], ["Ti", 0.143, 0.3034, 0.6792], ["O", 0.8089, 0.6488, 0.6392], ["O", 0.8369, 0.021, 0.8605], ["O", 0.4455, 0.6686, 0.8164], ["Ti", 0.1132, 0.0278, 0.8031], ["O", 0.8191, 0.2892, 0.8006], ["O", 0.6728, 0.8698, 0.9608], ["O", 0.1613, 0.4474, 0.7041], ["O", 0.6996, 0.3519, 0.6415], ["O", 0.6045, 0.3205, 0.7868], ["Ti", 0.2004, 0.9627, 0.8883], ["O", 0.7112, 0.1932, 0.8656], ["Ti", 0.8487, 0.0257, 0.6608], ["O", 0.6618, 0.9793, 0.9126], ["Ti", 0.6366, 0.4655, 0.6646], ["Ta", 0.2112, 0.0343, 0.6701], ["O", 0.9185, 0.399, 0.9059], ["O", 0.9835, 0.0028, 0.6427], ["O", 0.5252, 0.4793, 0.64], ["O", 0.6242, 0.2906, 0.9642], ["Ti", 0.0411, 0.7811, 0.7257], ["Ti", 0.7402, 0.249, 0.6708], ["O", 0.6161, 0.2617, 0.9111], ["O", 0.1727, 0.4685, 0.9105], ["O", 0.4694, 0.9639, 0.6402], ["O", 0.3654, 0.6852, 0.9626], ["Ta", 0.5007, 0.4808, 0.8746], ["O", 0.6708, 0.7271, 0.7882], ["O", 0.3107, 0.1363, 0.6386], ["O", 0.3532, 0.0572, 0.9087], ["O", 0.2876, 0.1313, 0.7893], ["O", 0.8623, 0.6787, 0.9603], ["O", 0.4733, 0.782, 0.6933], ["O", 0.1154, 0.0641, 0.8821], ["O", 0.0028, 0.5662, 0.6407], ["Ti", 0.5189, 0.8479, 0.9393], ["O", 0.8268, 0.8487, 0.9144], ["O", 0.9721, 0.4298, 0.7532], ["O", 0.5829, 0.6688, 0.8692], ["O", 0.7704, 0.9271, 0.6935], ["O", 0.465, 0.9484, 0.735], ["Ta", 0.7664, 0.3468, 0.7641], ["O", 0.3752, 0.4016, 0.7989], ["Ti", 0.442, 0.2945, 0.7739], ["Ti", 0.2948, 0.8608, 0.7548], ["Ta", 0.6641, 0.5767, 0.7242], ["O", 0.2539, 0.9141, 0.8554], ["O", 0.8757, 0.7605, 0.7414], ["Ta", 0.1787, 0.7662, 0.827], ["O", 0.4817, 0.5208, 0.963], ["O", 0.8021, 0.1579, 0.6419], ["O", 0.7612, 0.4907, 0.7432], ["O", 0.1745, 0.9258, 0.7454], ["O", 0.6037, 0.3923, 0.8615], ["O", 0.0335, 0.6419, 0.6965], ["O", 0.4358, 0.2077, 0.7393], ["Ta", 0.481, 0.1493, 0.9416], ["Ti", 0.4675, 0.5847, 0.7834], ["N", 0.4803, 0.9855, 0.9573], ["Ti", 0.487, 0.8222, 0.6545], ["Ti", 0.674, 0.0139, 0.8735], ["O", 0.1698, 0.344, 0.6424], ["O", 0.422, 0.4336, 0.9113], ["N", 0.2818, 0.7895, 0.7929]]}, "structure_after_r2scan": {"lattice_angstrom": [[9.567, 5.524, 0.0], [-9.567, 5.524, 0.0], [0.0, 0.0, 46.612]], "sites_fractional": [["Ga", 0.9985, 0.5057, 0.6025], ["Ga", 0.1652, 0.8353, 0.6019], ["Ga", 0.9998, 0.0006, 0.6021], ["Ga", 0.1662, 0.3337, 0.6035], ["Ga", 0.3333, 0.6652, 0.6], ["Ga", 0.3317, 0.1646, 0.6009], ["Ga", 0.5001, 0.4973, 0.6025], ["Ga", 0.6664, 0.8355, 0.6007], ["Ga", 0.4962, 0.9977, 0.6016], ["Ga", 0.6677, 0.3336, 0.6019], ["Ga", 0.8304, 0.6684, 0.5991], ["Ga", 0.8289, 0.1669, 0.6017], ["N", 0.1666, 0.6689, 0.5884], ["N", 0.3308, 0.9976, 0.5876], ["N", 0.1652, 0.1677, 0.5885], ["N", 0.3332, 0.4966, 0.5884], ["N", 0.5002, 0.8337, 0.5868], ["N", 0.4998, 0.3305, 0.5881], ["N", 0.6623, 0.6669, 0.5878], ["N", 0.8346, 0.0029, 0.5881], ["N", 0.6633, 0.1658, 0.5881], ["N", 0.8314, 0.5005, 0.5874], ["N", 0.0, 0.836, 0.5874], ["N", 0.9986, 0.3367, 0.5899], ["Ga", 0.1665, 0.6673, 0.5464], ["Ga", 0.3331, 0.9994, 0.5461], ["Ga", 0.1663, 0.167, 0.5466], ["Ga", 0.3335, 0.499, 0.5466], ["Ga", 0.5003, 0.8338, 0.5458], ["Ga", 0.5002, 0.3329, 0.5464], ["Ga", 0.6654, 0.6666, 0.546], ["Ga", 0.8338, 0.0005, 0.5463], ["Ga", 0.6659, 0.1664, 0.5463], ["Ga", 0.8331, 0.4996, 0.546], ["Ga", 0.0007, 0.8345, 0.546], ["Ga", 0.0002, 0.3341, 0.5471], ["N", 0.0, 0.5, 0.5325], ["N", 0.1667, 0.8333, 0.5325], ["N", 0.0, 0.0, 0.5325], ["N", 0.1667, 0.3333, 0.5325], ["N", 0.3333, 0.6667, 0.5325], ["N", 0.3333, 0.1667, 0.5325], ["N", 0.5, 0.5, 0.5325], ["N", 0.6667, 0.8333, 0.5325], ["N", 0.5, 0.0, 0.5325], ["N", 0.6667, 0.3333, 0.5325], ["N", 0.8333, 0.6667, 0.5325], ["N", 0.8333, 0.1667, 0.5325], ["Ga", 0.0, 0.5, 0.4905], ["Ga", 0.1667, 0.8333, 0.4905], ["Ga", 0.0, 0.0, 0.4905], ["Ga", 0.1667, 0.3333, 0.4905], ["Ga", 0.3333, 0.6667, 0.4905], ["Ga", 0.3333, 0.1667, 0.4905], ["Ga", 0.5, 0.5, 0.4905], ["Ga", 0.6667, 0.8333, 0.4905], ["Ga", 0.5, 0.0, 0.4905], ["Ga", 0.6667, 0.3333, 0.4905], ["Ga", 0.8333, 0.6667, 0.4905], ["Ga", 0.8333, 0.1667, 0.4905], ["N", 0.1667, 0.6667, 0.4768], ["N", 0.3333, 1.0, 0.4768], ["N", 0.1667, 0.1667, 0.4768], ["N", 0.3333, 0.5, 0.4768], ["N", 0.5, 0.8333, 0.4768], ["N", 0.5, 0.3333, 0.4768], ["N", 0.6667, 0.6667, 0.4768], ["N", 0.8333, 1.0, 0.4768], ["N", 0.6667, 0.1667, 0.4768], ["N", 0.8333, 0.5, 0.4768], ["N", 0.0, 0.8333, 0.4768], ["N", 1.0, 0.3333, 0.4768], ["Ga", 0.1667, 0.6667, 0.4348], ["Ga", 0.3333, 1.0, 0.4348], ["Ga", 0.1667, 0.1667, 0.4348], ["Ga", 0.3333, 0.5, 0.4348], ["Ga", 0.5, 0.8333, 0.4348], ["Ga", 0.5, 0.3333, 0.4348], ["Ga", 0.6667, 0.6667, 0.4348], ["Ga", 0.8333, 1.0, 0.4348], ["Ga", 0.6667, 0.1667, 0.4348], ["Ga", 0.8333, 0.5, 0.4348], ["Ga", 0.0, 0.8333, 0.4348], ["Ga", 1.0, 0.3333, 0.4348], ["N", 0.0, 0.5, 0.421], ["N", 0.1667, 0.8333, 0.421], ["N", 0.0, 0.0, 0.421], ["N", 0.1667, 0.3333, 0.421], ["N", 0.3333, 0.6667, 0.421], ["N", 0.3333, 0.1667, 0.421], ["N", 0.5, 0.5, 0.421], ["N", 0.6667, 0.8333, 0.421], ["N", 0.5, 0.0, 0.421], ["N", 0.6667, 0.3333, 0.421], ["N", 0.8333, 0.6667, 0.421], ["N", 0.8333, 0.1667, 0.421], ["Ga", 0.0, 0.5, 0.3791], ["Ga", 0.1667, 0.8333, 0.3791], ["Ga", 0.0, 0.0, 0.3791], ["Ga", 0.1667, 0.3333, 0.3791], ["Ga", 0.3333, 0.6667, 0.3791], ["Ga", 0.3333, 0.1667, 0.3791], ["Ga", 0.5, 0.5, 0.3791], ["Ga", 0.6667, 0.8333, 0.3791], ["Ga", 0.5, 0.0, 0.3791], ["Ga", 0.6667, 0.3333, 0.3791], ["Ga", 0.8333, 0.6667, 0.3791], ["Ga", 0.8333, 0.1667, 0.3791], ["N", 0.1667, 0.6667, 0.3653], ["N", 0.3333, 1.0, 0.3653], ["N", 0.1667, 0.1667, 0.3653], ["N", 0.3333, 0.5, 0.3653], ["N", 0.5, 0.8333, 0.3653], ["N", 0.5, 0.3333, 0.3653], ["N", 0.6667, 0.6667, 0.3653], ["N", 0.8333, 1.0, 0.3653], ["N", 0.6667, 0.1667, 0.3653], ["N", 0.8333, 0.5, 0.3653], ["N", 0.0, 0.8333, 0.3653], ["N", 1.0, 0.3333, 0.3653], ["H", 0.3333, 1.0, 0.3434], ["H", 0.1667, 0.1667, 0.3434], ["H", 0.3333, 0.5, 0.3434], ["H", 0.5, 0.8333, 0.3434], ["H", 0.6667, 0.6667, 0.3434], ["H", 0.6667, 0.1667, 0.3434], ["H", 0.8333, 0.5, 0.3434], ["H", 0.0, 0.8333, 0.3434], ["H", 1.0, 0.3333, 0.3434], ["Ga", 0.9965, 0.494, 0.9999], ["Ga", 0.1696, 0.8349, 0.0065], ["Ga", 0.0003, 0.002, 0.9995], ["Ga", 0.1704, 0.3373, 0.9987], ["Ga", 0.3382, 0.6664, 0.0009], ["Ga", 0.3348, 0.169, 0.9997], ["Ga", 0.5, 0.5008, 0.0013], ["Ga", 0.6689, 0.835, 0.0005], ["Ga", 0.5021, 0.9971, 0.9984], ["Ga", 0.6638, 0.3293, 0.0006], ["Ga", 0.8351, 0.6646, 0.9995], ["Ga", 0.8361, 0.1663, 0.9998], ["N", 0.1662, 0.6645, 0.0128], ["N", 0.3369, 0.0012, 0.0141], ["N", 0.1672, 0.1674, 0.0129], ["N", 0.3336, 0.5005, 0.0153], ["N", 0.5025, 0.8341, 0.0145], ["N", 0.4993, 0.3342, 0.0145], ["N", 0.6714, 0.6689, 0.0132], ["N", 0.8348, 0.0002, 0.0142], ["N", 0.6684, 0.1629, 0.0136], ["N", 0.8323, 0.4979, 0.0135], ["N", 0.0013, 0.8343, 0.0135], ["N", 0.0014, 0.3318, 0.0143], ["Ga", 0.1666, 0.6645, 0.056], ["Ga", 0.336, 0.0022, 0.0562], ["Ga", 0.1669, 0.1675, 0.055], ["Ga", 0.3328, 0.4993, 0.0561], ["Ga", 0.5008, 0.8341, 0.0557], ["Ga", 0.4999, 0.3336, 0.0558], ["Ga", 0.6671, 0.6671, 0.0554], ["Ga", 0.8333, 0.0006, 0.0557], ["Ga", 0.6673, 0.1658, 0.0552], ["Ga", 0.8328, 0.4993, 0.0554], ["Ga", 0.9985, 0.8338, 0.0561], ["Ga", 0.0003, 0.3324, 0.0555], ["N", 0.0, 0.5, 0.0694], ["N", 0.1667, 0.8333, 0.0694], ["N", 0.0, 0.0, 0.0694], ["N", 0.1667, 0.3333, 0.0694], ["N", 0.3333, 0.6667, 0.0694], ["N", 0.3333, 0.1667, 0.0694], ["N", 0.5, 0.5, 0.0694], ["N", 0.6667, 0.8333, 0.0694], ["N", 0.5, 0.0, 0.0694], ["N", 0.6667, 0.3333, 0.0694], ["N", 0.8333, 0.6667, 0.0694], ["N", 0.8333, 0.1667, 0.0694], ["Ga", 0.0, 0.5, 0.1114], ["Ga", 0.1667, 0.8333, 0.1114], ["Ga", 0.0, 0.0, 0.1114], ["Ga", 0.1667, 0.3333, 0.1114], ["Ga", 0.3333, 0.6667, 0.1114], ["Ga", 0.3333, 0.1667, 0.1114], ["Ga", 0.5, 0.5, 0.1114], ["Ga", 0.6667, 0.8333, 0.1114], ["Ga", 0.5, 0.0, 0.1114], ["Ga", 0.6667, 0.3333, 0.1114], ["Ga", 0.8333, 0.6667, 0.1114], ["Ga", 0.8333, 0.1667, 0.1114], ["N", 0.1667, 0.6667, 0.1252], ["N", 0.3333, 1.0, 0.1252], ["N", 0.1667, 0.1667, 0.1252], ["N", 0.3333, 0.5, 0.1252], ["N", 0.5, 0.8333, 0.1252], ["N", 0.5, 0.3333, 0.1252], ["N", 0.6667, 0.6667, 0.1252], ["N", 0.8333, 1.0, 0.1252], ["N", 0.6667, 0.1667, 0.1252], ["N", 0.8333, 0.5, 0.1252], ["N", 0.0, 0.8333, 0.1252], ["N", 1.0, 0.3333, 0.1252], ["Ga", 0.1667, 0.6667, 0.1672], ["Ga", 0.3333, 1.0, 0.1672], ["Ga", 0.1667, 0.1667, 0.1672], ["Ga", 0.3333, 0.5, 0.1672], ["Ga", 0.5, 0.8333, 0.1672], ["Ga", 0.5, 0.3333, 0.1672], ["Ga", 0.6667, 0.6667, 0.1672], ["Ga", 0.8333, 1.0, 0.1672], ["Ga", 0.6667, 0.1667, 0.1672], ["Ga", 0.8333, 0.5, 0.1672], ["Ga", 0.0, 0.8333, 0.1672], ["Ga", 1.0, 0.3333, 0.1672], ["N", 0.0, 0.5, 0.1809], ["N", 0.1667, 0.8333, 0.1809], ["N", 0.0, 0.0, 0.1809], ["N", 0.1667, 0.3333, 0.1809], ["N", 0.3333, 0.6667, 0.1809], ["N", 0.3333, 0.1667, 0.1809], ["N", 0.5, 0.5, 0.1809], ["N", 0.6667, 0.8333, 0.1809], ["N", 0.5, 0.0, 0.1809], ["N", 0.6667, 0.3333, 0.1809], ["N", 0.8333, 0.6667, 0.1809], ["N", 0.8333, 0.1667, 0.1809], ["Ga", 0.0, 0.5, 0.2229], ["Ga", 0.1667, 0.8333, 0.2229], ["Ga", 0.0, 0.0, 0.2229], ["Ga", 0.1667, 0.3333, 0.2229], ["Ga", 0.3333, 0.6667, 0.2229], ["Ga", 0.3333, 0.1667, 0.2229], ["Ga", 0.5, 0.5, 0.2229], ["Ga", 0.6667, 0.8333, 0.2229], ["Ga", 0.5, 0.0, 0.2229], ["Ga", 0.6667, 0.3333, 0.2229], ["Ga", 0.8333, 0.6667, 0.2229], ["Ga", 0.8333, 0.1667, 0.2229], ["N", 0.1667, 0.6667, 0.2366], ["N", 0.3333, 1.0, 0.2366], ["N", 0.1667, 0.1667, 0.2366], ["N", 0.3333, 0.5, 0.2366], ["N", 0.5, 0.8333, 0.2366], ["N", 0.5, 0.3333, 0.2366], ["N", 0.6667, 0.6667, 0.2366], ["N", 0.8333, 1.0, 0.2366], ["N", 0.6667, 0.1667, 0.2366], ["N", 0.8333, 0.5, 0.2366], ["N", 0.0, 0.8333, 0.2366], ["N", 1.0, 0.3333, 0.2366], ["H", 0.3333, 1.0, 0.2585], ["H", 0.1667, 0.1667, 0.2585], ["H", 0.3333, 0.5, 0.2585], ["H", 0.5, 0.8333, 0.2585], ["H", 0.6667, 0.6667, 0.2585], ["H", 0.6667, 0.1667, 0.2585], ["H", 0.8333, 0.5, 0.2585], ["H", 0.0, 0.8333, 0.2585], ["H", 1.0, 0.3333, 0.2585], ["O", 0.3377, 0.1484, 0.9611], ["O", 0.9828, 0.4603, 0.9613], ["O", 0.8728, 0.3509, 0.692], ["Ti", 0.1641, 0.5603, 0.7758], ["Ta", 0.8829, 0.706, 0.9219], ["Ti", 0.0091, 0.1235, 0.872], ["O", 0.5235, 0.4623, 0.7563], ["O", 0.5891, 0.2529, 0.6883], ["Ti", 0.2146, 0.3308, 0.8261], ["O", 0.9625, 0.1671, 0.6836], ["O", 0.9641, 0.1507, 0.911], ["O", 0.7819, 0.5435, 0.901], ["Ta", 0.7916, 0.8324, 0.7629], ["Ta", 0.7449, 0.352, 0.8827], ["N", 0.1267, 0.3976, 0.8004], ["O", 0.0433, 0.8538, 0.6902], ["O", 0.3407, 0.0046, 0.6916], ["Ti", 0.028, 0.4734, 0.7153], ["O", 0.3361, 0.5805, 0.7639], ["O", 0.968, 0.9875, 0.9607], ["O", 0.5218, 0.8617, 0.8578], ["O", 0.6747, 0.1785, 0.7408], ["O", 0.134, 0.8407, 0.6421], ["N", 0.216, 0.6198, 0.8543], ["Ti", 0.4995, 0.1097, 0.7157], ["O", 0.7667, 0.5724, 0.6869], ["O", 0.8658, 0.168, 0.9597], ["Ta", 0.3542, 0.5147, 0.9376], ["Ta", 0.9682, 0.6819, 0.6613], ["Ta", 0.6245, 0.8997, 0.7155], ["O", 0.6678, 0.8611, 0.6405], ["O", 0.3577, 0.6729, 0.6387], ["O", 0.6449, 0.0542, 0.692], ["O", 0.9621, 0.964, 0.7799], ["N", 0.1804, 0.3697, 0.9589], ["O", 0.6412, 0.7157, 0.7302], ["Ti", 0.8486, 0.9925, 0.9362], ["Ti", 0.0875, 0.4694, 0.878], ["Ta", 0.9686, 0.3766, 0.8227], ["N", 0.344, 0.4337, 0.8553], ["O", 0.1154, 0.1343, 0.8304], ["O", 0.4408, 0.6896, 0.9136], ["Ti", 0.4244, 0.6653, 0.8533], ["O", 0.7201, 0.9489, 0.7529], ["Ta", 0.0072, 0.3354, 0.9386], ["N", 0.0485, 0.3072, 0.8546], ["O", 0.0692, 0.7876, 0.9102], ["O", 0.205, 0.1667, 0.6891], ["O", 0.0278, 0.5639, 0.8059], ["O", 0.5153, 0.4385, 0.6995], ["N", 0.1535, 0.6661, 0.7417], ["O", 0.9227, 0.462, 0.8558], ["O", 0.0682, 0.834, 0.816], ["Ti", 0.142, 0.2902, 0.6794], ["O", 0.8314, 0.6804, 0.6381], ["O", 0.8364, 0.0013, 0.8609], ["O", 0.4468, 0.648, 0.8166], ["Ti", 0.1116, 0.0054, 0.8037], ["O", 0.8161, 0.2634, 0.8], ["O", 0.6735, 0.8626, 0.9607], ["O", 0.1557, 0.433, 0.7035], ["O", 0.694, 0.339, 0.6417], ["O", 0.6009, 0.2983, 0.7868], ["Ti", 0.2011, 0.944, 0.8888], ["O", 0.7196, 0.1822, 0.8647], ["Ti", 0.8498, 0.016, 0.661], ["O", 0.6633, 0.9692, 0.9122], ["Ti", 0.6107, 0.4273, 0.6671], ["Ta", 0.2104, 0.0209, 0.67], ["O", 0.9223, 0.386, 0.9056], ["O", 0.9874, 0.0007, 0.6424], ["O", 0.5285, 0.4733, 0.6405], ["O", 0.6237, 0.2857, 0.9635], ["Ti", 0.0429, 0.7655, 0.7258], ["Ti", 0.7344, 0.231, 0.6703], ["O", 0.6209, 0.2462, 0.9106], ["O", 0.1758, 0.457, 0.9107], ["O", 0.4833, 0.9718, 0.6405], ["O", 0.3677, 0.6793, 0.9621], ["Ta", 0.5049, 0.4649, 0.875], ["O", 0.6714, 0.7027, 0.7879], ["O", 0.3138, 0.1302, 0.6394], ["O", 0.3578, 0.0447, 0.9081], ["O", 0.2854, 0.1081, 0.7897], ["O", 0.8623, 0.6689, 0.9607], ["O", 0.4789, 0.7668, 0.6929], ["O", 0.1147, 0.0441, 0.8823], ["O", 0.9975, 0.5555, 0.6407], ["Ti", 0.5202, 0.8407, 0.9389], ["O", 0.8281, 0.8371, 0.9146], ["O", 0.9685, 0.4079, 0.7529], ["O", 0.5835, 0.6528, 0.8695], ["O", 0.7768, 0.9128, 0.6937], ["O", 0.4633, 0.9277, 0.7348], ["Ta", 0.7622, 0.323, 0.7643], ["O", 0.3708, 0.3792, 0.7986], ["Ti", 0.4378, 0.2727, 0.7743], ["Ti", 0.2934, 0.8384, 0.7553], ["Ta", 0.6586, 0.5518, 0.7244], ["O", 0.2453, 0.8851, 0.8563], ["O", 0.8739, 0.7362, 0.7407], ["Ta", 0.1734, 0.7399, 0.827], ["O", 0.4848, 0.5156, 0.963], ["O", 0.8051, 0.1503, 0.6416], ["O", 0.7567, 0.466, 0.7424], ["O", 0.1783, 0.9078, 0.746], ["O", 0.6104, 0.3796, 0.8611], ["O", 0.0163, 0.6219, 0.6977], ["O", 0.4311, 0.1856, 0.7394], ["Ta", 0.4822, 0.1406, 0.9412], ["Ti", 0.4651, 0.563, 0.7838], ["N", 0.4835, 0.9795, 0.9575], ["Ti", 0.4911, 0.8235, 0.6549], ["Ti", 0.6767, 0.0012, 0.873], ["O", 0.17, 0.3346, 0.6426], ["O", 0.4255, 0.4242, 0.9117], ["N", 0.2803, 0.7663, 0.7935]]}, "definitions": "The barrier for holes is the channel's valence edge less the insulator's, and that for electrons is the insulator's conduction edge less the channel's. By our own rule, the glass's valence edge passes over one filled level for every 20 anions, which in oxides usually puts it 0.2 to 0.7 eV under the highest, and with nitrogen can put it further. Its conduction edge passes over up to as many empty levels that are spread over fewer than ten atoms.", "run_times": ["r²SCAN and HSE06 on the channel's crystal (4 atoms): 11 s on 16 vCPUs (Intel Xeon).", "melt, quench and vibrations of the glass with PET-MAD, 6 runs (102 atoms): 1,533 to 1,703 s each on 4 vCPUs (AMD EPYC).", "r²SCAN relaxation of the glass in the DFT code, 6 runs (102 atoms): 271 to 496 s each on 16 vCPUs (AMD EPYC, Intel Xeon).", "levels of the glass in the DFT code, once with HSE06 and twice with dielectric-dependent PBE0, 6 runs (102 atoms): 257 to 975 s each on 16 vCPUs (AMD EPYC, Intel Xeon).", "melt and quench of the insulator on the channel with PET-MAD, 10 runs (285 atoms): 601 to 1,487 s each on 16 vCPUs (AMD EPYC, Intel Xeon).", "r²SCAN relaxation of the stack in the DFT code, 10 runs (375 atoms): 484 to 1,054 s each on 16 vCPUs (AMD EPYC, Intel Xeon)."]}